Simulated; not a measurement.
{"formula": "CrFeNi2", "space_group": "I-4m2", "property": "Bader charges", "method": {"name": "r²SCAN, with Bader's analysis of the density", "program": "our DFT code", "known_error": "In our tests on over 100 crystals, our DFT code's and VASP's mean charges of an element differed by 0.01 e in the median, and by about 0.3 e at most, in perchlorates, where our DFT code's match a calculation with all the electrons."}, "notes": ["A Bader charge is not an oxidation state: in a salt it's usually smaller, and in an alloy it also counts how the atoms share the space.", "Our own script averages the atoms' charges, and gives any maximum of the density on a bond between two like atoms of a non-metal or metalloid to those atoms.", "Electrons between the atoms, as in an electride, count as an atom's unless the density has a maximum there.", "The remaining notes are on the crystal's structure and ground state.", "r²SCAN puts the magnetic metals Cr, Fe and Co too low in energy beside many of their compounds, so one that has been made can seem unstable, most of all where that element is among its competing phases.", "r²SCAN can give a metal moments that are too large, or that the real one lacks, and can choose the wrong order."], "values": {"mean_charges_e": {"Cr": 0.72, "Fe": 0.17, "Ni": -0.45}, "mean_basin_volumes_Å3": {"Cr": 10.2, "Fe": 11.3, "Ni": 12.1}}, "structure": {"cell": {"a": 3.562, "c": 7.207}, "sites": [["Cr", "2a", 0, 0, 0], ["Fe", "2c", 0, 0.5, 0.25], ["Ni", "2b", 0, 0, 0.5], ["Ni", "2d", 0, 0.5, 0.75]], "relaxed_in": "r²SCAN", "starting_structure": "a calculated one from the Alexandria database"}, "ground_state": {"method": "r²SCAN", "program": "our DFT code", "energy_above_hull_meV_per_atom": 103, "magnetic_order": "ferrimagnetic"}, "run_times": {"this_property": ["Our DFT code, r²SCAN single point with Bader charges (4 atoms, 4,800 k-points, spin-polarised): 3.4 min on 4 vCPUs (Intel Xeon)."]}}